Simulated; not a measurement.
{"formula": "Co3SnO8", "space_group": "P6_3mc", "property": "orbital make-up of the electronic states", "method": {"name": "r²SCAN+U (U = 2.3 eV on Co), with Löwdin's projections of the states", "program": "our DFT code", "known_error": "In our tests on eleven compounds of Cr to Ni, VASP's U, which acts on other orbitals than our DFT code's, gave the d states 1 to 9 points more of the valence edge, in one made the lowest empty state another band's, and moved the d states' centre up by up to 0.4 eV and the anion's p down by up to 0.6 in the five where those were compared, while another choice of orbitals often changes a share by 10 to 60% of itself."}, "notes": ["Our DFT code projects the states on free atoms' orbitals, made orthogonal by Löwdin's method, and our own script averages over energy, so counts and shares are approximate.", "A shell's centre is the mean energy of the middle 80% of its filled states, over all its element's atoms, and its marks are the means around their 10% and 90% points. Its count includes its share of the bonds, so a formally empty shell has one too.", "What a shell has below the lowest energy that is counted, as in the 2s bands of N, O and F, is left out, so its count can be short.", "Energies are from the valence-band top, and states are counted down to −12 eV, or −17 for Sn 5s. A shell may have gaps between its marks, so its centre is a mean and needn't be a level. Weight in a distant band can pull a mark far out, and the centre too.", "The U lowers the filled states of the shell that it acts on and raises the empty ones, so these figures depend on its size.", "The shares of the highest filled and the lowest empty state are means over any states that are degenerate with them. Those within 0.3 eV can differ, since a flatter band nearby can outweigh that state.", "The rest of the states lies in shells that aren't named, such as most elements' outer s, or in no orbital, as between the atoms. Most metals' empty p shells aren't projected on, so their neighbours' counts and shares take in part of that weight.", "These states are calculated without spin–orbit coupling, which would split Sn 5p.", "The remaining notes are on the crystal's structure and ground state.", "In our tests on oxides, the gap in r²SCAN with a U missed measured ones by 0.5 eV on average, and was about as often too wide as too narrow.", "r²SCAN+U can choose the wrong magnetic order, or give one to a crystal that really has none."], "caution": "The crystal's structure or ground state is in some doubt; see the notes after the results.", "values": {"filled_shells": {"Co 3d": {"electrons_per_atom": 6.9, "centre_eV": -3.27, "lower_mark_eV": -5.7, "upper_mark_eV": -0.8}, "Sn 5s": {"electrons_per_atom": 0.6, "centre_eV": -6.63, "lower_mark_eV": -7.7, "upper_mark_eV": -2.9}, "Sn 5p": {"electrons_per_atom": 0.8, "centre_eV": -4.45, "lower_mark_eV": -6.2, "upper_mark_eV": -1.7}, "O 2p": {"electrons_per_atom": 4.8, "centre_eV": -2.85, "lower_mark_eV": -5.7, "upper_mark_eV": -0.5}}, "shares_within_0.3_eV_of_the_valence_band_top_percent": {"O 2p": 74, "Co 3d": 24, "the rest": 2}, "shares_within_0.3_eV_of_the_conduction_band_bottom_percent": {"Co 3d": 77, "O 2p": 19, "Sn 5s": 1, "Sn 5p": 1, "the rest": 1}, "shares_of_the_highest_filled_state_percent": {"O 2p": 73, "Co 3d": 25, "the rest": 1}, "shares_of_the_lowest_empty_state_percent": {"Co 3d": 88, "O 2p": 10, "Sn 5p": 1, "the rest": 1}, "other_spins_edge_below_the_valence_band_top_eV": 0.01, "other_spins_edge_above_the_conduction_band_bottom_eV": 0.12, "top_and_bottom_have_opposite_spins": false}, "structure": {"cell": {"a": 5.61, "c": 9.236}, "sites": [["Co", "6c", 0.1675, 0.8325, 0], ["Sn", "2b", "1/3", "2/3", 0.2785], ["O", "2a", 0, 0, 0.105], ["O", "2b", "1/3", "2/3", 0.8937], ["O", "6c", 0.1571, 0.8429, 0.3959], ["O", "6c", 0.4838, 0.5162, 0.1129]], "relaxed_in": "r²SCAN+U (U = 2.3 eV on Co)", "starting_structure": "a calculated one from the Alexandria database"}, "ground_state": {"method": "r²SCAN+U", "program": "our DFT code", "energy_above_hull_meV_per_atom": 187, "magnetic_order": "ferromagnetic", "kind_of_order_is_decided_in_this_method": false}, "notes_on_the_results": {"notes": ["The remaining notes are on the crystal's structure and ground state.", "The magnetic order is undecided, since the lowest states are too close to rank with confidence.", "The electrons with a U may settle in several states, and this is the lowest that a search found in this cell."]}, "run_times": {"this_property": ["Our DFT code, r²SCAN+U single point with density of states (24 atoms, 75 k-points, 864-point k-mesh for the density of states, spin-polarised): 98 s on 16 vCPUs (AMD EPYC)."]}}